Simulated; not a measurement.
{"step": "Ga–H + H in a bond of the channel → bare Ga + H₂, in a cell of charge +1", "site": "a dangling bond on Ga, backed by two As and one O", "place": "0.8 Å into the GaAs from interface 1, the upper cation-terminated (001) face of GaAs under Al₂O₃", "stack": "Al₂O₃ on Ga-terminated GaAs(001)", "series": ["H that takes the H off one passivated site (at H115, a dangling bond on Ga, backed by two As and one O) in a stack of Al₂O₃ on Ga-terminated GaAs(001), by that H", "the step X–H + H in a bond of the channel → bare X + H₂, in a cell of charge +1 (X is the site's own atom), at the dangling bonds in a stack of Al₂O₃ on Ga-terminated GaAs(001)"], "model": "The clean cell has 257 atoms and is 11.3 × 11.3 Å in the plane. It repeats 18 Å of GaAs and 13 Å of amorphous Al₂O₃, with no vacuum. The cell is a periodic stack of 18 Å of GaAs(001), at its own r²SCAN lattice in the plane, and 13 Å of amorphous Al₂O₃, of about 3.2 g/cm³. The channel's two faces have 31 Ga–O and 2 Ga–H bonds. The film has just enough oxygen to close every shell. The learned potentials NEP89 and PET-MAD melted the film and cooled it over about 140 ps, with restraints that kept the faces' chosen bonds, the layers and a small dipole, and kept it from crystallising. It was chosen from several such quenches for a clean gap and a weak field in the channel, in r²SCAN. r²SCAN made and undid 24 defects in it, to let it settle, and relaxed its atoms and its period. A real interface has many local structures, and this is only one model.", "method": "Plane-wave PAW DFT in our DFT code, with waves that fade out about a cutoff of 510 eV and end at 561, the one k-point (¼, ¼, ¼) and 0.01 eV of Gaussian smearing. A model of springs sketched routes for this step, with its possible partners and the sides from which they meet. A learned potential followed those, and proposed 4 routes. The meta-GGA r²SCAN took a single point at each one's top, and relaxed the ends of each, with all atoms free in a fixed lattice. It ran a climbing-image nudged elastic band of five inner images on 3 of them, and the one with about the lowest top is given, with a preference for the named bonds and for low ends. The screened hybrid HSE06 then relaxed that route's ends and band again. The values in the double range-separated hybrid HISS are single points on HSE06's structures. A charge's periodic images are removed by this study's own solution of Komsa and Pasquarello's model for layered dielectrics. A band edge is the bulk's in the same functional, lined up by the potential in its layer. Every functional's start, top and end were solved with a search for lower electronic states. This is one step at one site of one model, and another mechanism can be lower. The energies have no vibrations, tunnelling or temperature.", "known_errors": "Against 10 measured activation energies of H₂'s reaction with dangling bonds and of the H's loss, with zero-point terms, HSE06 was 0.35 eV off on average (16% of their size). That missed our marks, but beat predicting no change between like cases. The others' mean misses were: HISS 0.36 eV (17%), r²SCAN 0.39 eV (18%). At the Si and Ge of a channel, its barriers counted from H₂ in the gas were on average 0.33 eV too low (21%), and its energies to free an H atom 0.48 eV too high (18%). Some of the measured barriers count from H₂ dissolved in the oxide, which could move that first error by 0.1 eV (6%) either way. Those are all in Si, SiGe, SiC or SiO₂, and no other material's, passivant's or step's energy was checked. This stack's HSE06 barrier for holes from GaAs into amorphous Al₂O₃, as a mean over its interfaces, is 0.04 eV (1%) under the median of 3 laboratories' measurements, which span 0.7 eV. This stack's HSE06 barrier for electrons from the valence edge of GaAs into amorphous Al₂O₃, as a mean over its interfaces, is 0.83 eV (24%) under the median of 2 laboratories' measurements. In 162 cases drawn at random, a wider search from another seed found a top over 0.1 eV lower in r²SCAN for 11, by up to 1.05 eV (65% of its barrier). In 124 cases, VASP's r²SCAN barrier on the same structures differed by 0.01 eV on average (0.9%). A site alone was relaxed once from the clean stack's structure, with no search for lower forms. ", "notes": ["In HSE06 and r²SCAN H259 starts on As90 alone, and not midway in a bond.", "In r²SCAN another route's start, with the reactants placed otherwise, lies 0.16 eV under this one's, so the barrier from there is that much higher."], "conventions": "The reaction energy is the end's less the start's. Each is this route's own local minimum, with the reactants or the products side by side, and their lowest form can lie well under it. Atoms keep their numbers in the clean stack, but for added ones and the site's own H, which follow those, and z runs across the layers. Each near atom is given in one periodic image, so a bond may cross the cell's edge. An IAO charge is an atom's charge in our DFT code's intrinsic atomic orbitals. This thin cell's gap is wider than the bulk's, so it can hold a carrier on atoms that it would leave in a thick layer.", "bonds_in_HSE06": {"broken": ["As90–H259", "Ga103–H258"], "formed": ["As90–Ga98", "H258–H259"]}, "barrier_eV": {"HSE06": 0.95, "HISS": 1.18, "r²SCAN": 0.86}, "reverse_barrier_eV": {"HSE06": 1.12, "HISS": 1.26, "r²SCAN": 1.02}, "reaction_energy_eV": {"HSE06": -0.18, "HISS": -0.07, "r²SCAN": -0.16}, "eV over the neutral dangling bond alone, H₂ in the gas and a hole at the valence edge of GaAs": {"start": {"HSE06": -0.61, "HISS": -0.96, "r²SCAN": -0.37}, "top": {"HSE06": 0.34, "HISS": 0.23, "r²SCAN": 0.5}, "end": {"HSE06": -0.78, "HISS": -1.03, "r²SCAN": -0.53}}, "agreement_of_the_functionals": {"spread_of_the_barrier": "0.32 eV, or 34% of HSE06's barrier", "all_give_the_reaction_energy_one_sign": true}, "paths": {"HSE06": {"distance_along_it_angstrom": [0.0, 0.56, 1.22, 1.91, 2.61, 3.31, 4.02], "uncorrected_energy_eV": [0.0, 0.06, 0.42, 0.95, 0.08, -0.12, -0.18], "lengths_angstrom": {"As90–Ga98": [3.78, 3.66, 3.36, 2.96, 2.72, 2.63, 2.61], "As90–H259": [1.52, 1.52, 1.55, 1.73, 2.3, 2.78, 3.38], "Ga98–H259": [2.33, 2.36, 2.45, 2.52, 2.57, 2.9, 3.31], "Ga103–H258": [1.59, 1.58, 1.59, 1.74, 2.23, 2.37, 2.33], "H258–H259": [3.15, 2.75, 2.06, 1.25, 0.76, 0.75, 0.76]}}, "r²SCAN": {"distance_along_it_angstrom": [0.0, 0.56, 1.25, 1.89, 2.53, 3.26, 3.99], "uncorrected_energy_eV": [0.0, 0.07, 0.45, 0.87, 0.13, -0.1, -0.17], "lengths_angstrom": {"As90–Ga98": [3.73, 3.61, 3.28, 2.91, 2.73, 2.63, 2.61], "As90–H259": [1.53, 1.53, 1.55, 1.71, 2.26, 2.77, 3.38], "Ga98–H259": [2.26, 2.3, 2.42, 2.52, 2.56, 2.9, 3.33], "Ga103–H258": [1.58, 1.58, 1.59, 1.71, 2.17, 2.35, 2.34], "H258–H259": [3.15, 2.74, 2.02, 1.29, 0.77, 0.75, 0.76]}}}, "hydrogen's_vibrations_in_r²SCAN": {"moving_atoms_with_all_others_held": ["H258", "H259"], "harmonic_modes_per_cm": {"start": [516, 537, 626, 703, 1762, 2013], "top": ["1067i", 556, 732, 888, 974, 1412], "end": [231, 274, 517, 592, 707, 4131]}, "zero_point_energy_to_add_eV": {"barrier": {"H": -0.099, "D": -0.07}, "reverse_barrier": {"H": -0.117, "D": -0.083}, "reaction_energy": {"H": 0.018, "D": 0.013}}}, "rates": {"about": "Estimates as (kT/h) exp(−barrier/kT), with any zero-point term above, and with no entropy or tunnelling. They are for atoms that already lie as at that end, so the supply of a reactant isn't in them. A barrier under 0.15 eV has none, nor has a path with no top between its ends, or an end that is held or that lies over a dip. The isotope ratio is from the harmonic partition functions of the modes above. An error of 0.1 eV is a factor of 18 at 125 °C, and of 6 at 400 °C.", "forward at 125 °C": {"log10_per_second": {"HSE06": 2.1, "HISS": -0.8, "r²SCAN": 3.3}, "spread_in_decades": 4.1, "rate_over_that_with_D_for_every_moving_H": 2.7}, "forward at 400 °C": {"log10_per_second": {"HSE06": 6.8, "HISS": 5.1, "r²SCAN": 7.4}, "spread_in_decades": 2.3, "rate_over_that_with_D_for_every_moving_H": 1.9}, "reverse at 125 °C": {"log10_per_second": {"HSE06": 0.2, "HISS": -1.5, "r²SCAN": 1.5}, "spread_in_decades": 3.0, "rate_over_that_with_D_for_every_moving_H": 4.3}, "reverse at 400 °C": {"log10_per_second": {"HSE06": 5.6, "HISS": 4.6, "r²SCAN": 6.4}, "spread_in_decades": 1.8, "rate_over_that_with_D_for_every_moving_H": 2.7}}, "electrons_in_HSE06": {"gap of GaAs, eV": 1.25, "start": {"iao_charges": {"H258": -0.16, "H259": -0.03, "Ga103": 0.44, "As90": 0.04, "Ga98": 0.89}}, "top": {"iao_charges": {"H258": -0.14, "H259": 0.09, "Ga103": 0.45, "As90": -0.13, "Ga98": 0.81}, "localised orbitals over the valence edge of GaAs": [{"eV": 1.32, "spin": "both", "filling": 0.0, "largest_shares": {"Ga82": 0.12, "H259": 0.1, "As90": 0.07, "Ga103": 0.06}}]}, "end": {"iao_charges": {"H258": 0.06, "H259": 0.04, "Ga103": 0.55, "As90": -0.14, "Ga98": 0.71}}}, "ends_in_HSE06": {"start": [{"atom": "H258", "bonds_angstrom": {"Ga103": 1.586}}, {"atom": "H259", "bonds_angstrom": {"As90": 1.519}}, {"atom": "Ga103", "bonds_angstrom": {"H258": 1.586, "O106": 1.926, "As92": 2.41, "As93": 2.452}, "bond_angles_degrees": [100.2, 102.2, 111.1, 113.2, 114.7, 116.0]}, {"atom": "As90", "bonds_angstrom": {"H259": 1.519, "Ga85": 2.436, "Ga101": 2.46, "Ga82": 2.469}, "bond_angles_degrees": [101.8, 104.3, 107.5, 110.2, 111.1, 120.2]}, {"atom": "Ga98", "bonds_angstrom": {"O110": 1.815, "O108": 1.843, "As89": 2.449}, "bond_angles_degrees": [107.2, 125.9, 126.4]}], "end": [{"atom": "H258", "bonds_angstrom": {"H259": 0.759}}, {"atom": "H259", "bonds_angstrom": {"H258": 0.759}}, {"atom": "Ga103", "bonds_angstrom": {"O106": 1.85, "As92": 2.349, "As93": 2.401}, "bond_angles_degrees": [110.6, 119.7, 125.7]}, {"atom": "As90", "bonds_angstrom": {"Ga101": 2.439, "Ga85": 2.464, "Ga82": 2.477, "Ga98": 2.608}, "bond_angles_degrees": [99.8, 102.4, 107.8, 110.7, 111.3, 124.1]}, {"atom": "Ga98", "bonds_angstrom": {"O110": 1.877, "O108": 1.92, "As89": 2.518, "As90": 2.608}, "bond_angles_degrees": [96.7, 100.7, 104.7, 113.9, 118.0, 122.4]}]}, "near_atoms_in_HSE06_angstrom": {"start": {"H259": [-0.86, -0.95, -0.33], "H258": [0.55, 1.44, 1.16], "As90": [-0.03, -1.85, -1.23], "Ga98": [-2.63, -0.32, 1.04], "Ga103": [1.15, 2.53, 0.18], "O110": [-1.73, 0.74, 2.21], "Ga85": [1.22, -0.31, -2.65], "O105": [2.57, -1.48, 1.01], "As93": [2.56, 1.17, -1.3], "Ga101": [1.48, -2.93, 0.39], "Al181": [-0.09, 0.85, 3.24], "As89": [-3.13, 1.04, -0.93], "O242": [1.93, 0.55, 3.21], "O113": [0.34, -3.3, 1.78], "O108": [-3.27, -2.01, 1.38], "As92": [-0.45, 3.93, -0.95], "Al200": [3.08, -0.8, 2.64], "Ga82": [-1.59, -3.22, -2.56], "O211": [0.41, 2.8, 3.33], "O106": [2.19, 3.87, 1.09], "Al192": [-3.1, 1.57, 3.34], "Al137": [1.33, 4.37, 2.67], "Ga97": [-4.27, -3.11, 0.11], "O111": [-4.52, 1.8, 2.03], "O168": [-4.11, -0.07, 3.48], "O112": [-0.15, 5.17, 1.76], "Ga87": [1.11, 5.3, -2.29], "Ga104": [3.75, 4.71, 0.49]}, "top, those over 0.1 Å from the start": {"H259": [0.0, 0.0, 0.0], "H258": [0.37, 1.06, 0.55], "As90": [-0.17, -1.48, -0.88], "Ga98": [-2.32, -0.45, 0.87], "Ga103": [1.17, 2.51, 0.03], "O110": [-1.66, 0.66, 2.18], "As93": [2.65, 1.18, -1.35], "Ga82": [-1.6, -3.04, -2.46], "O211": [0.38, 2.74, 3.24]}, "end, those over 0.1 Å from the start": {"H259": [0.84, 1.02, 0.9], "H258": [0.14, 1.31, 0.94], "As90": [-0.33, -1.61, -0.88], "Ga98": [-2.07, -0.55, 0.75], "Ga103": [1.39, 2.91, -0.21], "O110": [-1.58, 0.62, 2.13], "Ga85": [1.02, -0.32, -2.49], "Ga101": [1.37, -2.84, 0.36], "Al181": [-0.09, 0.75, 3.29], "O108": [-3.16, -2.03, 1.33], "As92": [-0.52, 4.01, -1.04], "Ga82": [-1.56, -3.09, -2.44], "O211": [0.42, 2.75, 3.24], "O106": [2.25, 3.95, 1.04], "Ga87": [1.12, 5.41, -2.33], "Ga104": [3.82, 4.86, 0.47]}}, "other_routes_in_r²SCAN": ["Its top lies 0.07 eV over the given one's.", "Its top lies 0.13 eV over the given one's."], "run_times": ["r²SCAN relaxation in our DFT code (257 atoms): 99 s on 16 vCPUs (AMD EPYC).", "r²SCAN single point with a search for lower states in our DFT code, 5 runs (256 to 258 atoms): 109 to 345 s each on 32 vCPUs (AMD EPYC, AMD EPYC 9755).", "sketches of the reaction's routes from a model of springs: 5 s on 2 vCPUs (AMD EPYC).", "searches for saddles and their ends with a learned potential, and not DFT (258 atoms): 34 s on one shared H100.", "r²SCAN single point in our DFT code, 4 runs (258 atoms): 70 to 212 s each on 16 vCPUs (AMD EPYC, Intel Xeon).", "r²SCAN relaxation of a reaction's end in our DFT code, 9 runs (256 to 258 atoms): 160 to 653 s each on 16 vCPUs (AMD EPYC, AMD EPYC 9755, Intel Xeon, Intel Xeon 6975P-C, Intel Xeon Platinum 8488C).", "r²SCAN elastic band in our DFT code, 3 runs (258 atoms): 690 to 1,314 s each on 32 vCPUs (AMD EPYC, Intel Xeon).", "HSE06 relaxation in our DFT code (257 atoms): 25 s on one H200.", "HSE06 single point with a search for lower states in our DFT code (257 atoms): 46 s on one H200.", "HSE06 relaxation of a reaction's end in our DFT code, 3 runs (256 to 258 atoms): 20 to 33 s each on one H100.", "HSE06 elastic band in our DFT code (258 atoms): 127 s on one H100.", "HSE06 single point with a search for lower states in our DFT code, 4 runs (256 to 258 atoms): 50 to 64 s each on one H100.", "HISS single point with a search for lower states in our DFT code, 4 runs (256 to 258 atoms): 64 to 82 s each on one H100.", "HISS single point with a search for lower states in our DFT code (257 atoms): 120 s on one H200.", "r²SCAN displacements of hydrogen in our DFT code, 3 runs (258 atoms): 537 to 818 s each on 16 vCPUs (AMD EPYC 9R45, Intel Xeon)."]}